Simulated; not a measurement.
{"formula": "Pb4CdF10", "space_group": "R-3m", "property": "Bader charges", "method": {"name": "r²SCAN, with Bader's analysis of the density", "program": "our DFT code", "known_error": "In our tests on over 100 crystals, our DFT code's and VASP's mean charges of an element differed by 0.01 e in the median, and by about 0.3 e at most, in perchlorates, where our DFT code's match a calculation with all the electrons."}, "notes": ["A Bader charge is not an oxidation state: in a salt it's usually smaller, and in an alloy it also counts how the atoms share the space.", "Our own script averages the atoms' charges, and gives any maximum of the density on a bond between two like atoms of a non-metal or metalloid to those atoms.", "The values leave out spin–orbit coupling.", "The remaining notes are on the crystal's structure and ground state.", "Without spin–orbit coupling, the gap in r²SCAN of a halide of Tl or Pb is typically about 10% too narrow.", "With spin–orbit coupling a gap in r²SCAN is usually too narrow, so it needn't be nearer the real one than the gap without."], "values": {"mean_charges_e": {"Pb": 1.62, "Cd": 1.53, "F": -0.8}, "mean_basin_volumes_Å3": {"Pb": 20.7, "Cd": 14.7, "F": 14.7}}, "structure": {"cell": {"a": 4.127, "c": 50.152}, "sites": [["Pb", "6c", 0, 0, 0.2012], ["Pb", "6c", 0, 0, 0.3958], ["Cd", "3a", 0, 0, 0], ["F", "6c", 0, 0, 0.0444], ["F", "6c", 0, 0, 0.1501], ["F", "6c", 0, 0, 0.2535], ["F", "6c", 0, 0, 0.3463], ["F", "6c", 0, 0, 0.448]], "relaxed_in": "r²SCAN", "starting_structure": "a calculated one from the Alexandria database"}, "ground_state": {"method": "r²SCAN", "program": "our DFT code", "energy_above_hull_meV_per_atom": 13, "magnetic_order": "none"}, "run_times": {"this_property": ["Our DFT code, r²SCAN single point with Bader charges (15 atoms, 196 k-points): 20 s on 4 vCPUs (Intel Xeon)."]}}